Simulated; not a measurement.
{"formula": "La2CoPN", "space_group": "P2_1/m", "property": "magnetic ground state among collinear orders", "method": {"name": "r²SCAN", "program": "dft", "known_error": "On metals of V to Ni other than oxides and halides in our tests, it told rightly whether a magnet has a net moment or is an antiferromagnet in 82 of 96, made strong magnets' net moments 14% too large on average, and gave moments to 13 of 22 that have no magnetic order. Its competing phases and elements may have used any of our builds. Put on one zero, their energies agreed within 0.13 meV per atom in nine of ten, but about one magnetic run in fifty ended in another state."}, "notes": ["The moments are spins alone, and a site's is that within a sphere whose radius is about 0.4 of its atom's shortest bond.", "Plain r²SCAN's moments in the antiferromagnetic metals that we tested were about right where the measured ones are large, but 1 to 2 μB too high where those are about 2 μB or less. Plain r²SCAN also gives moments, small or large, to many metals that have no magnetic order.", "r²SCAN puts the magnetic metals Cr, Fe and Co too low in energy beside many of their compounds, so this crystal's energy above the hull may be too high."], "caution": "Some of these results are doubtful; see the notes after them.", "values": {"magnetic_order": "antiferromagnetic", "kind_of_order_is_decided_in_this_method": true, "net_moment_μB_per_formula_unit": 0.0, "site_moments_μB": {"Co": [1.13, -1.13], "P": [0.04, -0.04], "N": [0.06, -0.06]}, "list_of_orders": [{"order": "the ground state's order (spins opposed in none of the Co–Co pairs at 3.94 Å, all at 4.45 Å, all at 4.74 Å and all at 6.33 Å)", "energy_meV_per_magnetic_atom": -5.5}, {"order": "spins opposed in none of the Co–Co pairs at 3.94 Å, all at 4.45 Å, none at 4.74 Å and none at 6.33 Å", "energy_meV_per_magnetic_atom": -3.2}, {"order": "spins opposed in none of the Co–Co pairs at 3.94 Å, none at 4.45 Å, all at 4.74 Å and all at 6.33 Å", "energy_meV_per_magnetic_atom": -0.6}, {"order": "parallel spins", "energy_meV_per_magnetic_atom": 0}, {"order": "spins opposed in all of the Co–Co pairs at 3.94 Å, half at 4.45 Å, half at 4.74 Å and none at 6.33 Å (0.8 μB on Co)", "energy_meV_per_magnetic_atom": 27}]}, "structure": {"cell": {"a": 6.329, "b": 3.947, "c": 8.3, "beta": 108.77}, "sites": [["La", "2e", 0.2133, 0.25, 0.3911], ["La", "2e", 0.2239, 0.25, 0.9637], ["Co", "2e", 0.5173, 0.25, 0.7447], ["P", "2e", 0.674, 0.25, 0.3004], ["N", "2e", 0.8287, 0.25, 0.8295]], "relaxed_in": "r²SCAN", "starting_structure": "a calculated one from the Alexandria database"}, "ground_state": {"method": "r²SCAN", "program": "dft", "energy_above_hull_meV_per_atom": 140}, "notes_on_the_results": {"notes": ["By their coarse meshes of k-points, the list's energies can be several meV off.", "Spins are parallel out to 3.95 Å, and opposed in all of the Co–Co pairs at 4.46 Å and in all at 4.74 Å. The spins form alternating (1 0 −2) layers, 3.9 Å apart.", "This is the lowest state found from 12 collinear starts. The list's distances and energies, per Co, are from rougher runs with fewer k-points, on the structure relaxed from parallel spins. With the two compared states relaxed and with the full k-points, this state lies 7.5 meV per Co below parallel spins. The list leaves out further states, from +3.7 up."]}}